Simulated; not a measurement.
{"formula": "ScFe6Sn6", "space_group": "P6/mmm", "property": "vacancy", "of": {"defect": "Sn vacancy", "site": ["Sn", "2e", 0, 0, 0.3311], "ends_as": "Sc on Sn's site beside a vacancy of Sc", "charge": 0}, "method": {"name": "r²SCAN supercell, relaxed in a fixed cell", "program": "dft", "known_error": "In 25 pure metals the vacancy's energy was 0.3 eV from the measured one on average and up to 1.1 eV off; no alloy or metallic compound was checked, and of magnetic compounds only two oxides, whose O vacancies were 0.3 and 0.9 eV too high."}, "notes": ["It is in an antiferromagnetic supercell of 52 atoms that repeats every 10.4 Å.", "An element's sites are numbered in the order in which the structure lists them.", "The values leave out spin–orbit coupling.", "The remaining notes are on the crystal's structure and ground state.", "r²SCAN puts the magnetic metals Cr, Fe and Co too low in energy beside many of their compounds, so one that has been made can seem unstable, most of all where that element is among its competing phases. r²SCAN puts grey tin, the reference for Sn, about 0.1 eV per atom too far below white tin, the metal (against the real difference in Mehl et al., arXiv:2010.07168). So a metal's formation energy can be about 0.1 eV too high for each Sn atom, as our fit to measured intermetallics also finds, with a wide scatter. That changes its energy above the hull only where elemental Sn is a competing phase.", "r²SCAN can give a metal moments that are too large, or that the real one lacks, and can choose the wrong order."], "caution": "Some of these results are doubtful; see the notes after them.", "values": {"formation_energy_with_its_atom_put_in_its_element_eV": 1.32, "the_same_with_no_atom_moved_eV": 2.3, "element_as": "grey Sn (space group Fd-3m)", "change_of_net_moment_muB": 1.2}, "structure": {"cell": {"a": 5.367, "c": 8.91}, "sites": [["Sc", "1a", 0, 0, 0], ["Fe", "6i", 0.5, 0, 0.2467], ["Sn", "2c", "1/3", "2/3", 0], ["Sn", "2d", "1/3", "2/3", 0.5], ["Sn", "2e", 0, 0, 0.3311]], "relaxed_in": "r²SCAN", "starting_structure": "a calculated one from the Materials Project"}, "ground_state": {"method": "r²SCAN", "program": "dft", "energy_above_hull_meV_per_atom": 51, "magnetic_order": "antiferromagnetic"}, "notes_on_the_results": {"notes": ["Of the sites that DFT relaxed, the cheapest is Sn3.", "Relaxing moves the nearest atoms: 6 Fe by 0.07 Å outwards; 1 Sc by 2.93 Å inwards; 1 Sn by 0.14 Å outwards. One Sc atom moves into the empty site and leaves its own, so the defect is an antisite beside a vacancy of Sc. The distances that shorten by 0.4 Å or more, to under 3.6 Å, are 6 Fe–Sc from 3.47 to 2.85 Å, 1 Sc–Sn from 5.96 to 3.17 Å and 6 Sc–Sn from 5.43 to 3.40 Å.", "A learned potential (PET-OMat) gave DFT its first guesses, and found no other low minimum by pushing the atoms around this vacancy. Also relaxed: Sn2, 0.06 eV higher (its largest move is Sn's 0.26 Å); Sn1, 0.33 eV higher (its largest move is Sn's 0.15 Å); Sn3 from the undistorted crystal, 0.33 eV higher (its largest move is Sc's 1.27 Å and its shortest new contact is Fe–Sc at 2.88 Å). Part of that comparison is only on the relaxation's coarser k-points.", "The crystal lies above a mixture that has elemental Sn, so Sn's chemical potential in it may be above the element's, which would raise the energy by as much."]}, "run_times": {"this_property": ["The learned potential PET-OMat, relaxations of a supercell with a vacancy (51 atoms, 3 defect positions): 43 s on 16 vCPUs (AMD EPYC).", "r²SCAN relaxation in a fixed cell, 5 runs (3×3×3 k-mesh, spin-polarised): from 97 s (51 atoms, 4 steps) to 5.5 min (51 atoms, 10 steps) on 16 vCPUs (Intel Xeon), summing to 16 min.", "r²SCAN single point, 6 runs (spin-polarised): from 72 s (51 atoms, 3×3×3 k-mesh) to 11 min (51 atoms, 192 k-points) on 16 vCPUs (Intel Xeon), summing to 23 min.", "r²SCAN single point (13 atoms, 108 k-points, spin-polarised): 84 s on 4 vCPUs (Intel Xeon).", "Together these used 11 vCPU-hours.", "Its runs, timed or not, include those on the perfect crystal, but not any shared ones behind its element's energy."]}}